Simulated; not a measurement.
{"formula": "InSb3Se6", "space_group": "P2_1/m", "property": "electric field gradients and quadrupole couplings", "method": {"name": "r²SCAN+rVV10", "program": "dft", "known_error": "In our tests on 74 crystals, 83 quadrupole couplings of various elements lay typically 10% from the measured ones, and within 25% four times in five, though small ones can be far off."}, "notes": ["The gradients are for atoms at rest. Vzz is the tensor's principal value of largest size. A coupling is the size of eQVzz/h, for the isotope's tabulated quadrupole moment Q (Stone, IAEA, INDC(NDS)-0833, 2021). A site's number counts its element's sites in the structure's order.", "Spin–orbit coupling is left out, which can move the gradients at and beside In and Sb. In our tests it moved some heavy elements' by next to nothing, and Bi's in Bi₂Se₃ by over half."], "caution": "The crystal's structure or ground state is in some doubt; see the notes after the results.", "structure": {"cell": {"a": 9.44, "b": 3.988, "c": 14.643, "beta": 89.5}, "sites": [["In", "2e", 0.1462, 0.25, 0.4466], ["Sb", "2e", 0.3278, 0.25, 0.9621], ["Sb", "2e", 0.5105, 0.25, 0.6373], ["Sb", "2e", 0.9738, 0.25, 0.2013], ["Se", "2e", 0.0237, 0.25, 0.6136], ["Se", "2e", -0.038, 0.25, -0.0893], ["Se", "2e", 0.3213, 0.25, 0.2976], ["Se", "2e", 0.5911, 0.25, 0.9097], ["Se", "2e", 0.6615, 0.25, 0.4854], ["Se", "2e", 0.6984, 0.25, 0.1831]], "relaxed_in": "r²SCAN+rVV10", "starting_structure": "a calculated one from the Alexandria database"}, "values": {"sites": {"In": {"Vzz_1e21_V_per_m2": -4.58, "asymmetry": 0.58, "isotope": "115In", "quadrupole_coupling_size_MHz": 85.5, "highest_NQR_line_MHz": 13.8}, "Sb1": {"Vzz_1e21_V_per_m2": -20.3, "asymmetry": 0.1, "Vzz_axis": "towards a neighbouring Se", "isotope": "121Sb", "quadrupole_coupling_size_MHz": 266, "highest_NQR_line_MHz": 79.7}, "Sb2": {"Vzz_1e21_V_per_m2": -17.4, "asymmetry": 0.15, "Vzz_axis": "at 33° to its shortest bond (to Se)", "isotope": "121Sb", "quadrupole_coupling_size_MHz": 228, "highest_NQR_line_MHz": 68.1}, "Sb3": {"Vzz_1e21_V_per_m2": -16.4, "asymmetry": 0.05, "Vzz_axis": "at 50° to its shortest bond (to Se)", "isotope": "121Sb", "quadrupole_coupling_size_MHz": 215, "highest_NQR_line_MHz": 64.5}, "Se1": {"Vzz_1e21_V_per_m2": -4.07, "asymmetry": 0.28}, "Se2": {"Vzz_1e21_V_per_m2": -32.5, "asymmetry": 0.44}, "Se3": {"Vzz_1e21_V_per_m2": -16.9, "asymmetry": 0.25}, "Se4": {"Vzz_1e21_V_per_m2": 18.1, "asymmetry": 0.01}, "Se5": {"Vzz_1e21_V_per_m2": 19.3, "asymmetry": 0.24}, "Se6": {"Vzz_1e21_V_per_m2": 19.5, "asymmetry": 0.3}}}, "ground_state": {"method": "r²SCAN+rVV10", "program": "dft", "energy_above_hull_meV_per_atom": 12, "magnetic_order": "none"}, "notes_on_the_results": {"notes": ["By Löwdin's projections, Sb1's p orbital along the axis of Vzz holds 0.92 electrons, and the two across it 0.79 each on average; Sb2's p orbital along the axis of Vzz holds 0.92 electrons, and the two across it 0.78 each on average; Sb3's p orbital along the axis of Vzz holds 0.98 electrons, and the two across it 0.80 each on average. These counts move charge from anions to cations, so they compare only between sites with like neighbours, and to about 0.03 electron. In our tests an imbalance of under 0.2 electron followed the gradient poorly.", "The remaining notes are on the crystal's structure and ground state.", "The crystal's relaxation moved far from the starting structure.", "The ground state's band edges weren't searched for again with spin–orbit coupling, so its gap with that may be too wide.", "In r²SCAN+rVV10, a gap as narrow as this crystal's is often half the real one, or less."]}, "run_times": {"this_property": ["r²SCAN+rVV10 single point with electric field gradients (20 atoms, 72 k-points): 20 s on 16 vCPUs (AMD EPYC).", "r²SCAN+rVV10 single point (20 atoms, 72 k-points): 32 s on 16 vCPUs (AMD EPYC).", "Together these used 14 vCPU-minutes."]}}